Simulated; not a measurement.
{"formula": "PdSiTe4", "space_group": "Cmc2_1", "property": "electric field gradients and quadrupole couplings", "method": {"name": "r²SCAN+rVV10", "program": "our DFT code", "known_error": "In our tests on 74 crystals, 83 quadrupole couplings of various elements lay typically 10% from the measured ones, and within 25% four times in five, though small ones can be far off."}, "notes": ["The gradients are for atoms at rest. Vzz is the tensor's principal value of largest size. A coupling is the size of eQVzz/h, for the isotope's tabulated quadrupole moment Q (Stone, IAEA, INDC(NDS)-0833, 2021). A site's number counts its element's sites in the structure's order.", "Spin–orbit coupling is left out, which can move the gradients at and beside Te. In our tests it moved some heavy elements' by next to nothing, and Bi's in Bi₂Se₃ by over half.", "The gradient at Pd is what is left of large parts that cancel. In our repeats of gradients over 0.3 × 10²¹ V/m² that passed our other checks, our DFT code's and VASP's sizes differed by over a quarter at 3 of 36 sites of Pd and 12 of 55 of Pt.", "At Si, Te1, Te2, Te3 and Te4, a coarser mesh of k-points may change the gradient by up to a quarter, or by 0.04 × 10²¹ V/m² where it is small."], "structure": {"cell": {"a": 4.027, "b": 15.914, "c": 10.525}, "sites": [["Pd", "4a", 0, 0.1936, 0], ["Si", "4a", 0, 0.2602, 0.1975], ["Te", "4a", 0, 0.1372, 0.7487], ["Te", "4a", 0, 0.1965, 0.4269], ["Te", "4a", 0, 0.415, 0.5621], ["Te", "4a", 0, 0.4433, 0.8189]], "relaxed_in": "r²SCAN+rVV10", "starting_structure": "a calculated one from the Open Quantum Materials Database"}, "values": {"sites": {"Pd": {"Vzz_1e21_V_per_m2": 3.35, "asymmetry": 0.45, "Vzz_axis": "at 21° to its shortest bond (to Si)", "isotope": "105Pd", "quadrupole_coupling_size_MHz": 53.4, "highest_NQR_line_MHz": 15.5}, "Si": {"Vzz_1e21_V_per_m2": -4.47, "asymmetry": 0.17}, "Te1": {"Vzz_1e21_V_per_m2": -22.3, "asymmetry": 0.77}, "Te2": {"Vzz_1e21_V_per_m2": 16.2, "asymmetry": 0.64}, "Te3": {"Vzz_1e21_V_per_m2": 40.3, "asymmetry": 0.0}, "Te4": {"Vzz_1e21_V_per_m2": 48.6, "asymmetry": 0.61}}}, "ground_state": {"method": "r²SCAN+rVV10", "program": "our DFT code", "energy_above_hull_meV_per_atom": 84, "magnetic_order": "none"}, "notes_on_the_results": {"notes": ["By Löwdin's projections, Pd's d orbitals hold 9.21 electrons, and dxy + dx²−y² − (dxz + dyz)/2 − dz² is +0.08, with z along the axis of Vzz. These counts move charge from anions to cations, so they compare only between sites with like neighbours, and to about 0.03 electron. A positive imbalance makes Vzz more positive, but uneven p orbitals, which aren't counted, often outweigh it."]}, "run_times": {"this_property": ["Our DFT code, r²SCAN+rVV10 single point with electric field gradients, 2 runs (12 atoms): 26 s (288 k-points) and 53 s (640 k-points) on 16 vCPUs (Intel Xeon).", "Our DFT code, r²SCAN+rVV10 single point (12 atoms, 288 k-points): 45 s on 16 vCPUs (Intel Xeon).", "Together these used 33 vCPU-minutes."]}}